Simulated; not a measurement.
{"formula": "CuAu6Sb", "space_group": "P4/mmm", "property": "electric field gradients and quadrupole couplings", "method": {"name": "r²SCAN", "program": "dft", "known_error": "These runs use's own PAW data, which differ from the ground state's."}, "notes": ["The gradients are for atoms at rest. Vzz is the tensor's principal value of largest size. A coupling is the size of eQVzz/h, for the isotope's tabulated quadrupole moment Q (Stone, IAEA, INDC(NDS)-0833, 2021). A site's number counts its element's sites in the structure's order.", "Spin–orbit coupling is left out, which can move the gradients at and beside Au and Sb. In our tests it moved some heavy elements' by next to nothing, and Bi's in Bi₂Se₃ by over half."], "caution": "Some of these results are doubtful; see the notes after them.", "values": {"sites": {"Cu": {"Vzz_1e21_V_per_m2": 0.1, "asymmetry": 0.0, "isotope": "63Cu", "quadrupole_coupling_size_MHz": 0.528, "highest_NQR_line_MHz": 0.264}, "Au1": {"Vzz_1e21_V_per_m2": -7.45, "asymmetry": 0.0, "Vzz_axis": "along c", "isotope": "197Au", "quadrupole_coupling_size_MHz": 98.6, "highest_NQR_line_MHz": 49.3}, "Au2": {"Vzz_1e21_V_per_m2": -1.43, "asymmetry": 0.0, "Vzz_axis": "along c", "isotope": "197Au", "quadrupole_coupling_size_MHz": 18.9, "highest_NQR_line_MHz": 9.43}, "Au3": {"Vzz_1e21_V_per_m2": -7.41, "asymmetry": 0.59, "Vzz_axis": "at right angles to c", "isotope": "197Au", "quadrupole_coupling_size_MHz": 98.0, "highest_NQR_line_MHz": 51.8}, "Sb": {"Vzz_1e21_V_per_m2": 13.4, "asymmetry": 0.0, "isotope": "121Sb", "quadrupole_coupling_size_MHz": 176, "highest_NQR_line_MHz": 52.9}}}, "structure": {"cell": {"a": 4.061, "c": 8.677}, "sites": [["Cu", "1a", 0, 0, 0], ["Au", "1c", 0.5, 0.5, 0], ["Au", "1d", 0.5, 0.5, 0.5], ["Au", "4i", 0, 0.5, 0.2278], ["Sb", "1b", 0, 0, 0.5]], "relaxed_in": "r²SCAN", "starting_structure": "a calculated one from the Alexandria database"}, "ground_state": {"method": "r²SCAN", "program": "dft", "energy_above_hull_meV_per_atom": 93, "magnetic_order": "none"}, "notes_on_the_results": {"notes": ["At Au2, a coarser mesh of k-points changes the gradient by 7%.", "By Löwdin's projections in the DFT code, Au1's d orbitals hold 9.77 electrons, and dxy + dx²−y² − (dxz + dyz)/2 − dz² is +0.02, with z along the axis of Vzz; Au2's d orbitals hold 9.71 electrons, and dxy + dx²−y² − (dxz + dyz)/2 − dz² is −0.07, with z along the axis of Vzz; Au3's d orbitals hold 9.76 electrons, and dxy + dx²−y² − (dxz + dyz)/2 − dz² is 0.00, with z along the axis of Vzz. These counts move charge from anions to cations, so they compare only between sites with like neighbours, and to about 0.03 electron. A positive imbalance makes Vzz more positive, but uneven p orbitals, which aren't counted, often outweigh it.", "The gradient at Au1, Au2 and Au3 is less sure than the known error says. Those of linear gold(I) were 11 to 38% too small, and those of square-planar gold(III) up to 1.9 mm/s off, most of all where the measured one is near zero.", "At Cu and Sb, a coarser mesh of k-points may change the gradient by up to a quarter, or by 0.04 × 10²¹ V/m² where it is small."]}, "run_times": {"this_property": ["r²SCAN single point with electric field gradients (8 atoms, 2,700 k-points): 91 s on 4 vCPUs (Intel Xeon).", "r²SCAN single point with electric field gradients on a coarser k-mesh as a check (8 atoms, 1,210 k-points): 27 s on 4 vCPUs (Intel Xeon).", "r²SCAN single point (8 atoms, 576 k-points): 27 s on 4 vCPUs (AMD EPYC).", "Together these used 9.7 vCPU-minutes."]}}